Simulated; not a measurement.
{"material": "amorphous Hf₇₆Ge₂₄ oxide", "family": "optical oxide films and glasses", "design": {"base": "Hf", "second": "Ge", "second_percent": 24, "third": null, "third_percent": 0, "fourth": null, "fourth_percent": 0}, "nominal_atomic_percent": {"Ge": 8.0, "Hf": 25.33, "O": 66.67}, "method": "One cell of this glass, which learned potentials quenched from the melt and DFT then relaxed. One cell's values scatter about the glass's. Springs kept the hot anions from pairing. So fast a quench leaves more disorder than a real glass has, and the composition may really crystallise or unmix. VASP then calculated the cells in r²SCAN+rVV10 at one k-point, without spin. A learned potential proposes how the ions follow a strain or a field, and directions in which it slides are pinned. That can leave one cell's modulus a fifth too high. The moduli are Voigt's averages, an upper bound. Neighbours are counted within 1.32 times the cation's usual distance to its three nearest anions, and their means are over the cations. The mean bond length averages each kind of bond's median. The formation energy is from the elements' crystals and molecules, with no correction. The electrons' responses are plain r²SCAN's. The spectrum is of independent electrons on a finer mesh, with the empty bands raised by HSE06's shift. Tauc's line is fitted where α is 30,000 to 200,000 per cm, and no gap is given where it ends well below the cells' lowest transitions. The index is at 633 nm, from ε∞ in a finite field, with that spectrum's dispersion.", "check_against_measurements": {"summary": "Against measurements on dense films and bulk glasses of oxides and oxynitrides, this method's mean error, and its root-mean-square error in a change, were: density 1% low and 5% (45 cases); Young's modulus 18% low and 21% (29 cases); index 1% high and 3% (34 cases); dielectric constant κ 3% low and 37% (76 cases); Tauc gap 13% low and 23% (31 cases, and 1 with no value). Over amorphous materials of all sorts, they were 1% high and 2% for 50 bond lengths, and 1% high and 13% for 53 coordination numbers. No formation energy or thermal conductivity was compared.", "properties": {"density": {"bar": "met", "least_change_taken_as_resolved": "12%"}, "Young's modulus": {"bar": "missed, with an error in a change of 21% (23% among films), against a bar of 11% and 64% for predicting no change", "least_change_taken_as_resolved": "26%"}, "refractive index": {"bar": "missed, with an error in a change of 4.1% among films, against a bar of 3.5% and 19% for predicting no change", "least_change_taken_as_resolved": "7%"}, "dielectric constant κ": {"bar": "missed, with an error in a change of 37% (45% among films), against a bar of 15% and 90% for predicting no change", "least_change_taken_as_resolved": "57%"}, "Tauc gap": {"bar": "missed, with an error in a change of 23%, against a bar of 9% and 39% for predicting no change", "least_change_taken_as_resolved": "26%"}, "mean bond length": {"bar": "missed, with an error in a change of 2.7% among films, against a bar of 2% and 22% for predicting no change", "least_change_taken_as_resolved": "4%"}, "mean coordination number": {"bar": "missed, with an error in a change of 13% (15% among films), against a bar of 10% and 69% for predicting no change", "least_change_taken_as_resolved": "17%"}}}, "atoms_in_the_cell": {"Ge": 8, "Hf": 25, "O": 66}, "density_g_per_cm3": 7.644, "mean_coordination": 5.758, "mean_bond_length_angstrom": 2.043, "formation_energy_ev_per_atom": -3.207, "static_dielectric_constant": 14.832, "refractive_index": 1.959, "tauc_gap_ev": 5.065, "electronic_dielectric_constant": 3.732, "hse06_gap_between_levels_at_gamma_ev": 4.273, "failures": ["It gave no elastic constants. They came out unstable, which this method's noise can cause."], "structure_from_the_learned_potential": {"cubic_cell_side_angstrom": 11.053, "positions_angstrom": {"Ge": [[1.64, 0.859, 0.263], [9.655, 9.745, 0.559], [3.522, 3.211, 6.423], [1.067, 4.782, 7.544], [9.979, 4.037, 0.699], [6.257, 7.018, 3.8], [8.053, 6.861, 6.767], [7.263, 3.667, 10.764]], "Hf": [[2.56, 10.744, 6.397], [0.413, 7.755, 5.883], [5.989, 0.899, 3.95], [5.928, 1.701, 7.88], [4.862, 5.482, 10.765], [6.079, 9.791, 6.25], [2.262, 4.397, 0.701], [6.453, 4.493, 5.489], [3.449, 8.646, 4.199], [8.876, 3.418, 7.226], [1.592, 5.19, 4.021], [0.296, 10.637, 8.684], [4.426, 3.645, 3.11], [4.79, 2.024, 0.18], [5.664, 9.441, 1.161], [2.675, 8.291, 0.735], [9.644, 10.849, 5.871], [9.657, 2.641, 4.153], [0.645, 10.565, 3.255], [10.924, 7.427, 9.421], [10.961, 7.115, 2.049], [8.241, 0.985, 1.633], [4.058, 10.352, 9.391], [7.893, 9.475, 9.1], [7.777, 6.882, 0.228]], "O": [[1.106, 8.815, 2.215], [8.483, 10.813, 10.817], [4.282, 9.898, 7.313], [10.705, 9.423, 10.269], [9.751, 7.045, 6.838], [7.459, 6.502, 5.061], [2.301, 10.741, 8.471], [5.306, 7.962, 4.932], [0.383, 0.982, 10.117], [6.605, 7.606, 2.203], [2.327, 10.523, 4.299], [4.956, 10.334, 4.591], [3.514, 6.447, 0.91], [10.511, 0.836, 4.217], [7.665, 2.385, 8.382], [0.075, 3.861, 4.311], [7.034, 8.791, 10.906], [8.899, 7.5, 9.619], [5.236, 3.514, 6.971], [8.271, 3.841, 5.229], [2.26, 8.644, 5.901], [10.706, 9.361, 4.884], [9.872, 10.766, 1.947], [9.584, 5.741, 1.044], [4.278, 8.666, 10.545], [4.813, 1.744, 2.459], [7.896, 1.544, 3.519], [5.758, 2.897, 4.504], [6.964, 2.137, 0.561], [6.401, 10.602, 8.465], [9.34, 10.384, 7.962], [5.652, 5.343, 3.752], [4.543, 3.961, 1.124], [9.437, 2.839, 1.92], [0.936, 7.367, 0.092], [1.253, 5.798, 6.114], [9.302, 8.188, 1.275], [9.293, 1.81, 6.127], [2.846, 6.836, 3.846], [2.512, 3.776, 2.701], [0.494, 3.713, 0.131], [0.557, 0.107, 6.727], [4.494, 1.34, 9.235], [6.318, 6.527, 9.962], [3.368, 4.181, 4.98], [0.796, 5.815, 8.881], [1.078, 5.554, 2.006], [2.406, 3.682, 7.646], [3.217, 4.781, 10.026], [0.059, 6.808, 4.032], [6.75, 10.759, 2.266], [3.441, 1.497, 6.234], [5.733, 3.557, 9.906], [8.937, 3.781, 10.297], [3.966, 8.983, 2.211], [6.209, 0.839, 6.124], [7.571, 5.212, 7.269], [5.079, 0.008, 0.161], [0.513, 8.594, 7.973], [6.962, 5.022, 0.805], [1.237, 0.819, 1.926], [7.181, 8.246, 7.432], [7.888, 10.037, 5.4], [2.776, 2.225, 0.215], [10.699, 3.795, 7.586], [2.462, 10.35, 10.966]]}}, "structure_relaxed_by_dft": {"cubic_cell_side_angstrom": 10.983, "positions_angstrom": {"Ge": [[1.6, 0.87, 0.245], [9.177, 9.62, 0.555], [3.496, 3.214, 6.438], [1.096, 4.82, 7.537], [9.962, 3.941, 0.614], [6.205, 6.975, 3.786], [8.018, 6.779, 6.786], [7.303, 3.374, 10.259]], "Hf": [[2.543, 10.69, 6.371], [0.421, 7.72, 5.856], [6.02, 0.86, 3.981], [5.715, 1.697, 7.875], [4.923, 5.378, 10.619], [6.015, 9.736, 6.239], [2.321, 4.384, 0.674], [6.396, 4.469, 5.492], [3.381, 8.663, 4.125], [8.813, 3.384, 7.269], [1.632, 5.174, 3.991], [0.216, 10.524, 8.579], [4.422, 3.58, 3.103], [4.786, 1.98, 0.225], [5.715, 9.36, 1.129], [2.724, 8.227, 0.771], [9.51, 10.8, 5.739], [9.592, 2.683, 4.16], [0.583, 10.494, 3.21], [10.788, 7.345, 9.396], [10.936, 7.09, 2.054], [8.222, 1.058, 1.619], [4.002, 10.246, 9.359], [7.911, 9.438, 8.982], [7.803, 6.734, 0.224]], "O": [[1.293, 8.7, 2.371], [8.396, 0.077, 10.757], [4.261, 9.833, 7.308], [10.063, 9.323, 10.001], [9.714, 6.973, 6.788], [7.384, 6.451, 5.086], [2.22, 10.512, 8.425], [5.269, 7.979, 4.87], [0.361, 0.919, 10.01], [6.602, 7.493, 2.168], [2.246, 10.558, 4.286], [4.794, 10.343, 4.676], [3.516, 6.371, 0.841], [10.422, 0.87, 4.172], [7.498, 2.44, 8.511], [0.095, 3.89, 4.293], [7.406, 8.874, 10.969], [8.777, 7.14, 9.467], [5.188, 3.589, 6.988], [8.225, 3.83, 5.288], [2.245, 8.642, 5.865], [10.593, 9.301, 4.834], [9.697, 10.552, 1.96], [9.588, 5.629, 1.006], [4.324, 8.635, 10.543], [4.829, 1.702, 2.454], [7.856, 1.62, 3.536], [5.714, 2.851, 4.542], [6.923, 2.143, 0.514], [6.368, 10.549, 8.464], [9.209, 10.354, 7.757], [5.628, 5.283, 3.731], [4.586, 3.954, 1.133], [9.416, 2.819, 1.909], [0.881, 7.554, 0.101], [1.362, 5.832, 6.118], [9.266, 8.01, 1.311], [9.243, 1.812, 6.158], [2.914, 6.787, 3.847], [2.52, 3.762, 2.681], [0.576, 3.63, 0.123], [0.534, 0.132, 6.667], [4.329, 1.271, 9.216], [6.137, 6.844, 10.097], [3.334, 4.109, 4.96], [0.855, 5.783, 8.93], [1.149, 5.573, 1.95], [2.297, 3.572, 7.615], [3.231, 4.732, 9.9], [0.096, 6.76, 4.031], [6.719, 10.692, 2.283], [3.598, 1.481, 6.447], [5.574, 3.418, 9.742], [9.058, 3.583, 10.085], [4.055, 8.947, 2.202], [6.22, 0.851, 6.166], [7.484, 5.16, 7.324], [5.113, 10.968, 0.151], [0.456, 8.506, 7.942], [7.04, 4.841, 0.323], [1.095, 0.841, 1.881], [7.174, 8.227, 7.371], [7.717, 10.077, 5.173], [2.78, 2.198, 0.271], [10.584, 3.964, 7.437], [2.445, 10.278, 10.948]]}}, "run_times": ["melt and quench on the learned potential PET-MAD-S 1.6 (with VASP's single points, to correct its pressure), 6 runs (99 to 102 atoms): 6,439 to 11,602 s each on 4 vCPUs (AMD EPYC).", "r²SCAN+rVV10 relaxation in VASP, 6 runs (99 to 102 atoms): 676 to 2,407 s each on 16 vCPUs (AMD EPYC, Intel Xeon).", "r²SCAN response to a field in VASP, 4 runs (99 to 102 atoms): 1,409 to 2,532 s each on 16 vCPUs (AMD EPYC).", "r²SCAN+rVV10 force constants in VASP, 4 runs (99 to 102 atoms): 830 to 985 s each on 16 vCPUs (AMD EPYC).", "r²SCAN+rVV10 elastic constants in VASP, with no result: 1,855 s on 16 vCPUs (AMD EPYC).", "HSE06 levels in VASP, 4 runs (99 to 102 atoms): 181 to 370 s each on 16 vCPUs (AMD EPYC, Intel Xeon).", "r²SCAN optical spectrum in VASP, 4 runs (99 to 102 atoms): 523 to 1,025 s each on 16 vCPUs (AMD EPYC, Intel Xeon).", "r²SCAN+rVV10 elastic constants in VASP, 5 runs (99 to 102 atoms): 1,507 to 3,360 s each on 16 vCPUs (AMD EPYC, Intel Xeon)."]}